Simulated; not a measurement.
{"formula": "U2Fe3Ge", "space_group": "P6_3/mmc", "property": "surface energy and work function", "of": {"face": "(1 0 -1 1)", "terminations": ["half a plane of UFe, with Ge at 0.35 Å beneath it as cut", "half a plane of UFe, with U at 0.63 Å beneath it as cut"]}, "method": {"name": "r²SCAN on a slab", "program": "dft", "known_error": "In our r²SCAN tests on four faces of Fe and Ni, work functions were 0.25 to 1.0 eV too low, and Fe's mean surface energy matched measurement; other magnets' are untested."}, "notes": ["The slab was started in the crystal's magnetic order, and no other was tried at the face.", "Its f electrons can settle in other orbitals than the crystal's, which isn't checked directly. In our tests that moved a metal's surface energy by about 0.1 J/m², and made an oxide's far too high.", "The surface stress is rough: in our test on one face of a metal, it went from 0.8 to 1.9 N/m with the mesh and the thickness.", "The moments are sizes, for each element's outermost atoms, however deep those lie. Each is within a sphere whose radius is about 0.4 of its atom's shortest bond, so a change in that bond at the face changes the value by that alone.", "The cut leaves half of one plane on each side, and a face that ends in a whole plane can have very different values.", "The slab's two sides differ, so its energy and stress are their means, and any pair of numbers is in the order of the terminations.", "The slab is bare and stoichiometric. A learned potential (PET-OMat) chose its cut and starting positions, from which r²SCAN relaxed it, with its middle held. A reconstruction may have been missed, and no other thickness was tried.", "The values leave out spin–orbit coupling.", "The remaining notes are on the crystal's structure and ground state.", "r²SCAN puts the magnetic metals Cr, Fe and Co too low in energy beside many of their compounds, so one that has been made can seem unstable, most of all where that element is among its competing phases.", "A partly filled 5f shell has several states in r²SCAN, and a calculation can end in one that is up to 0.1 eV per atom above the lowest, with another gap and another ranking of the magnetic orders. In our tests, r²SCAN's volumes for metals with moments on uranium ran from 4% too small to 7% too large.", "DFT can miss strong correlation in the 5f bands of uranium, so the real states at the Fermi level may be quite different.", "r²SCAN can give a metal moments that are too large, or that the real one lacks, and can choose the wrong order."], "caution": "Some of these results are doubtful; see the notes after them.", "structure": {"cell": {"a": 5.193, "c": 8.04}, "sites": [["U", "4f", "1/3", "2/3", 0.0836], ["Fe", "6h", 0.8282, 0.6564, 0.25], ["Ge", "2a", 0, 0, 0]], "relaxed_in": "r²SCAN", "starting_structure": "a calculated one from the Materials Project", "slab": {"atoms": 72, "thickness_A": 11.8, "surface_cell": {"a": 9.57, "b": 10.39, "gamma": 105.7}}}, "values": {"mean_surface_energy_J_per_m2": 1.75, "work_function_eV": [3.55, 2.94], "mean_tensile_surface_stress_averaged_over_directions_N_per_m": 1.2, "outer_atoms_move_out_from_slab_middle_A": [{"Fe": -0.1, "U": -0.13}, {"Fe": -0.72, "U": -0.04}], "moment_within_spheres_of_topmost_atoms_μB": [{"Fe": 2.71, "U": 2.64}, {"Fe": 1.1, "U": 2.75}], "their_moment_within_spheres_in_the_crystal_μB": [{"Fe": 2.33, "U": 1.77}, {"Fe": 2.33, "U": 1.77}]}, "ground_state": {"method": "r²SCAN", "program": "dft", "energy_above_hull_meV_per_atom": 11, "magnetic_order": "ferrimagnetic"}, "notes_on_the_results": {"notes": ["Relaxing forms new U–Fe bonds of 2.06 Å in place of severed ones.", "It moves Fe atoms by up to 1.3 Å, so the values are of a face that has rearranged, and may no longer end as it was cut.", "The cut breaks 26.1 U–Fe (2.92 to 3.05 Å), 11.5 U–Ge (3.07 Å), 8.4 Fe–Fe (2.52 to 2.68 Å), 8.4 Fe–Ge (2.54 Å) and 8.4 U–U (2.68 to 3.29 Å) bonds per nm², for the two new faces together.", "Another cut of this face gives 1.84 J/m², as the mean of its two sides.", "Another cut of this face gives 1.8 J/m², as the mean of its two sides.", "Another cut of this face gives 1.75 J/m².", "The remaining notes are on the crystal's structure and ground state.", "The ground state's moments on uranium are the spins alone, without the orbital moments that spin–orbit coupling brings. The real moments on uranium, and their order, may be quite different, and in many such metals they vanish."]}, "run_times": {"this_property": ["The learned potential PET-OMat, first guess at the structure, which DFT may not use (12 atoms): 9 s on 4 vCPUs (Intel Xeon).", "The learned potential PET-OMat, screening and relaxations of candidate slabs, 3 runs (at most 96 atoms): from 3.9 min (1 face) to 12 min (12 faces) on 16 vCPUs (AMD EPYC), summing to 21 min.", "r²SCAN relaxation in a fixed cell, 5 runs (spin-polarised, cell with vacuum): from 91 s (24 atoms, 49 k-points, 7 steps) to 69 min (72 atoms, 16 k-points, 15 steps) on 16 vCPUs (Intel Xeon), summing to 1.7 h.", "r²SCAN relaxation in a fixed cell (72 atoms, 16 k-points, spin-polarised, cell with vacuum, 17 steps): 80 s on one H100 GPU.", "r²SCAN relaxation in a fixed cell (72 atoms, 16 k-points, spin-polarised, cell with vacuum, 21 steps): 59 min on 32 vCPUs (Intel Xeon).", "r²SCAN single point, 2 runs (spin-polarised): 1.7 min (12 atoms, 1,089 k-points) and 11 min (24 atoms, 121 k-points, cell with vacuum) on 4 vCPUs (Intel Xeon).", "r²SCAN single point, 6 runs (spin-polarised): from 83 s (12 atoms, 1,155 k-points) to 30 min (72 atoms, 36 k-points, cell with vacuum) on 16 vCPUs, summing to 57 min.", "r²SCAN single point, 2 runs (spin-polarised): 13 s (24 atoms, 612 k-points) and 31 s (72 atoms, 36 k-points, cell with vacuum) on one H100 GPU.", "r²SCAN single point (72 atoms, 36 k-points, spin-polarised, cell with vacuum): 17 min on 32 vCPUs (Intel Xeon).", "Together these used 90 vCPU-hours and 2.1 min of an H100.", "These runs were for 7 cuts of its faces together."]}}